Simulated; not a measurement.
{"material": "amorphous In₆₅Zn₃₅ oxide", "family": "amorphous oxide semiconductors", "design": {"base": "Zn", "second": "In", "second_percent": 65, "third": null, "third_percent": 0, "fourth": null, "fourth_percent": 0}, "nominal_atomic_percent": {"In": 27.96, "O": 56.99, "Zn": 15.05}, "method": "One cell of this glass, which learned potentials quenched from the melt and DFT then relaxed. One cell's values scatter about the glass's. Springs kept the hot anions from pairing. So fast a quench leaves more disorder than a real glass has, and the composition may really crystallise or unmix. VASP then calculated the cells in r²SCAN+rVV10 at one k-point, without spin. A learned potential proposes how the ions follow a strain or a field, and directions in which it slides are pinned. That can leave one cell's modulus a fifth too high. The moduli are Voigt's averages, an upper bound. Neighbours are counted within 1.32 times the cation's usual distance to its three nearest anions, and their means are over the cations. The mean bond length averages each kind of bond's median. The formation energy is from the elements' crystals and molecules, with no correction. The electrons' responses are plain r²SCAN's. The spectrum is of independent electrons on a finer mesh, with the empty bands raised by HSE06's shift. Tauc's line is fitted where α is 30,000 to 200,000 per cm, and no gap is given where it ends well below the cells' lowest transitions. The index is at 633 nm, from ε∞ in a finite field, with that spectrum's dispersion.", "check_against_measurements": {"summary": "Against measurements on dense films and bulk glasses of oxides and oxynitrides, this method's mean error, and its root-mean-square error in a change, were: density 1% low and 5% (45 cases); Young's modulus 18% low and 21% (29 cases); index 1% high and 3% (34 cases); dielectric constant κ 3% low and 37% (76 cases); Tauc gap 13% low and 23% (31 cases, and 1 with no value). Over amorphous materials of all sorts, they were 1% high and 2% for 50 bond lengths, and 1% high and 13% for 53 coordination numbers. No formation energy or thermal conductivity was compared.", "properties": {"density": {"bar": "met", "least_change_taken_as_resolved": "12%"}, "Young's modulus": {"bar": "missed, with an error in a change of 21% (23% among films), against a bar of 11% and 64% for predicting no change", "least_change_taken_as_resolved": "26%"}, "refractive index": {"bar": "missed, with an error in a change of 4.1% among films, against a bar of 3.5% and 19% for predicting no change", "least_change_taken_as_resolved": "7%"}, "dielectric constant κ": {"bar": "missed, with an error in a change of 37% (45% among films), against a bar of 15% and 90% for predicting no change", "least_change_taken_as_resolved": "57%"}, "mean bond length": {"bar": "missed, with an error in a change of 2.7% among films, against a bar of 2% and 22% for predicting no change", "least_change_taken_as_resolved": "4%"}, "mean coordination number": {"bar": "missed, with an error in a change of 13% (15% among films), against a bar of 10% and 69% for predicting no change", "least_change_taken_as_resolved": "17%"}}}, "atoms_in_the_cell": {"In": 28, "O": 57, "Zn": 15}, "density_g_per_cm3": 6.416, "youngs_modulus_gpa": 97.259, "mean_coordination": 5.116, "mean_bond_length_angstrom": 2.111, "formation_energy_ev_per_atom": -1.697, "static_dielectric_constant": 14.639, "bulk_modulus_gpa": 97.509, "shear_modulus_gpa": 36.461, "hse06_gap_between_levels_at_gamma_ev": 1.945, "failures": [], "structure_from_the_learned_potential": {"cubic_cell_side_angstrom": 11.0, "positions_angstrom": {"In": [[0.377, 8.513, 7.256], [7.577, 3.589, 2.396], [5.179, 8.957, 7.033], [2.466, 0.929, 6.579], [6.845, 9.069, 2.665], [7.887, 8.248, 5.585], [0.639, 6.349, 9.547], [10.537, 5.498, 6.419], [9.61, 6.698, 1.427], [2.984, 9.306, 9.387], [4.529, 6.767, 4.081], [5.427, 3.589, 5.18], [6.228, 6.467, 0.741], [2.982, 6.34, 7.063], [2.11, 6.919, 1.724], [10.244, 2.465, 5.201], [8.594, 0.477, 10.858], [3.618, 9.617, 1.585], [3.768, 1.106, 3.25], [10.015, 10.545, 5.043], [0.11, 0.743, 8.861], [3.255, 3.685, 8.829], [0.879, 3.623, 0.171], [4.163, 3.938, 1.801], [8.086, 10.636, 7.845], [6.437, 5.687, 8.163], [7.842, 2.782, 7.39], [6.076, 9.668, 10.342]], "O": [[1.588, 4.927, 8.125], [6.607, 1.982, 3.697], [8.494, 9.527, 4.009], [7.612, 2.153, 0.744], [10.334, 7.703, 10.77], [3.932, 5.942, 2.192], [5.97, 2.004, 6.547], [9.019, 4.728, 1.259], [1.095, 6.777, 5.992], [8.645, 1.187, 6.063], [7.479, 6.351, 9.973], [3.066, 0.061, 4.859], [2.01, 7.65, 8.46], [3.702, 10.66, 7.721], [4.636, 2.293, 9.476], [9.064, 3.84, 3.962], [4.906, 8.478, 9.036], [9.796, 3.64, 6.997], [3.724, 3.114, 3.828], [2.372, 0.422, 1.821], [7.025, 4.566, 6.398], [8.231, 9.473, 9.638], [6.205, 7.889, 4.29], [0.53, 2.987, 2.03], [3.104, 2.865, 6.783], [9.122, 1.254, 8.911], [0.403, 0.988, 6.721], [1.379, 5.67, 0.323], [10.436, 4.462, 9.839], [6.693, 10.156, 6.269], [0.843, 9.853, 8.965], [0.641, 9.18, 5.158], [4.053, 10.587, 10.712], [0.217, 6.458, 2.782], [1.314, 2.331, 9.367], [4.783, 1.954, 1.509], [0.604, 4.123, 4.952], [7.244, 10.439, 1.061], [3.726, 8.018, 5.906], [6.842, 7.525, 7.232], [7.287, 3.801, 9.108], [10.651, 0.203, 0.304], [9.279, 6.641, 5.12], [6.57, 0.386, 9.138], [2.964, 3.418, 0.119], [7.759, 7.324, 1.894], [10.15, 6.898, 8.087], [5.37, 8.334, 0.958], [10.67, 0.996, 3.796], [6.31, 4.865, 3.679], [3.907, 5.265, 5.424], [9.463, 9.41, 6.789], [2.982, 8.223, 3.161], [6.025, 4.422, 0.833], [4.397, 5.412, 8.375], [5.135, 10.48, 2.846], [2.081, 8.63, 0.405]], "Zn": [[0.192, 3.511, 8.299], [6.386, 0.947, 1.995], [6.873, 0.772, 5.155], [0.523, 1.019, 2.055], [0.106, 7.457, 4.404], [7.892, 5.297, 4.752], [5.103, 1.058, 8.07], [0.298, 9.406, 10.951], [6.207, 2.845, 10.491], [2.59, 9.221, 4.784], [10.773, 4.388, 3.084], [8.571, 4.564, 10.357], [8.789, 7.684, 9.342], [2.471, 3.889, 5.181], [3.561, 1.456, 0.038]]}}, "structure_relaxed_by_dft": {"cubic_cell_side_angstrom": 10.975, "positions_angstrom": {"In": [[0.381, 8.495, 7.234], [7.552, 3.575, 2.406], [5.174, 8.93, 7.022], [2.45, 0.937, 6.578], [6.835, 9.045, 2.669], [7.882, 8.228, 5.58], [0.625, 6.331, 9.521], [10.508, 5.494, 6.386], [9.576, 6.7, 1.417], [2.977, 9.276, 9.37], [4.52, 6.751, 4.073], [5.383, 3.588, 5.205], [6.189, 6.446, 0.749], [2.968, 6.321, 7.05], [2.109, 6.9, 1.71], [10.219, 2.469, 5.193], [8.581, 0.483, 10.826], [3.61, 9.592, 1.582], [3.791, 1.107, 3.253], [9.992, 10.524, 5.026], [0.11, 0.743, 8.851], [3.237, 3.668, 8.814], [0.881, 3.615, 0.176], [4.161, 3.925, 1.803], [8.075, 10.624, 7.818], [6.423, 5.674, 8.171], [7.825, 2.778, 7.384], [6.073, 9.639, 10.321]], "O": [[1.574, 4.906, 8.096], [6.578, 1.964, 3.679], [8.495, 9.493, 3.982], [7.633, 2.16, 0.74], [10.308, 7.683, 10.734], [3.939, 5.935, 2.174], [5.964, 1.993, 6.534], [9.028, 4.713, 1.301], [1.099, 6.771, 5.968], [8.626, 1.172, 6.048], [7.464, 6.334, 9.973], [3.03, 0.088, 4.845], [2.006, 7.626, 8.445], [3.676, 10.623, 7.701], [4.618, 2.279, 9.45], [9.018, 3.826, 3.979], [4.904, 8.448, 9.022], [9.754, 3.646, 6.981], [3.706, 3.111, 3.818], [2.385, 0.426, 1.811], [6.993, 4.564, 6.399], [8.24, 9.467, 9.613], [6.211, 7.848, 4.291], [0.546, 2.989, 2.041], [3.137, 2.862, 6.755], [9.1, 1.279, 8.883], [0.388, 1.02, 6.701], [1.415, 5.652, 0.297], [10.403, 4.443, 9.83], [6.685, 10.121, 6.247], [0.846, 9.833, 8.921], [0.646, 9.179, 5.143], [4.056, 10.553, 10.686], [0.219, 6.458, 2.755], [1.322, 2.331, 9.333], [4.792, 1.941, 1.497], [0.586, 4.126, 4.933], [7.245, 10.405, 1.058], [3.727, 7.995, 5.888], [6.85, 7.507, 7.241], [7.262, 3.79, 9.098], [10.643, 0.22, 0.281], [9.258, 6.634, 5.087], [6.554, 0.381, 9.112], [2.962, 3.401, 0.128], [7.726, 7.303, 1.888], [10.122, 6.88, 8.052], [5.349, 8.316, 0.963], [10.611, 1.005, 3.767], [6.266, 4.845, 3.676], [3.883, 5.253, 5.413], [9.447, 9.39, 6.772], [2.968, 8.201, 3.153], [6.028, 4.399, 0.839], [4.382, 5.393, 8.365], [5.129, 10.434, 2.868], [2.07, 8.614, 0.395]], "Zn": [[0.167, 3.497, 8.276], [6.39, 0.931, 1.983], [6.857, 0.764, 5.138], [0.543, 1.022, 2.056], [0.128, 7.454, 4.372], [7.849, 5.3, 4.748], [5.081, 1.05, 8.043], [0.287, 9.384, 10.915], [6.18, 2.818, 10.475], [2.596, 9.212, 4.777], [10.695, 4.391, 3.048], [8.544, 4.53, 10.365], [8.753, 7.664, 9.294], [2.443, 3.879, 5.161], [3.54, 1.437, 0.047]]}}, "run_times": ["melt and quench on the learned potential PET-MAD-S 1.6 (with VASP's single points, to correct its pressure), 6 runs (100 atoms): 2,200 to 4,338 s each on 16 vCPUs (AMD EPYC, Intel Xeon).", "r²SCAN+rVV10 relaxation in VASP, 6 runs (100 atoms): 982 to 3,265 s each on 16 vCPUs (AMD EPYC).", "r²SCAN response to a field in VASP, 4 runs (100 atoms): 1,736 to 3,561 s each on 16 vCPUs (AMD EPYC, Intel Xeon).", "r²SCAN+rVV10 force constants in VASP, 4 runs (100 atoms): 1,968 to 4,486 s each on 16 vCPUs (AMD EPYC, Intel Xeon).", "r²SCAN+rVV10 elastic constants in VASP, 6 runs (100 atoms): 2,785 to 10,595 s each on 16 vCPUs (AMD EPYC).", "HSE06 levels in VASP, 4 runs (100 atoms): 275 to 428 s each on 16 vCPUs (AMD EPYC, Intel Xeon).", "r²SCAN optical spectrum in VASP, 4 runs (100 atoms): 1,401 to 2,256 s each on 16 vCPUs (AMD EPYC)."]}